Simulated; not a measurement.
{"formula": "CdCl2", "space_group": "R-3m", "property": "the optical frequencies, with the atoms that move in each", "method": {"name": "lattice dynamics at Γ, starting from the crystal as relaxed in HSEsol", "program": "our DFT code", "run_in": "HSEsol", "as_run": ["Our DFT code calculated the vibrations at Γ by perturbation theory in HSEsol, for the relaxed crystal."], "in_general": "The harmonic frequencies at the zone centre of the primitive cell are calculated in the ground state's own method and magnetic order, for a metal or an insulator. They leave out the longitudinal shift, anharmonicity and the rest of the zone, so they can't show that a crystal is stable. Against 15 or more crystals' measurements, r²SCAN's and HSE06's highest frequency was typically 2 or 3% off, more if soft. Our DFT code gives the force constants, or VASP the forces on displaced atoms, from which our own scripts take them. The scripts impose the crystal's symmetry and the acoustic sum rule, and find the modes."}, "notes": ["Our DFT code calculated the vibrations at Γ by perturbation theory in HSEsol, for the relaxed crystal."], "values": {"lowest_optical_vibration_at_Γ_in_cm⁻¹": 130, "highest_vibration_at_Γ_without_the_longitudinal_shift_in_cm⁻¹": 224}, "structure": {"cell": {"a": 3.825, "c": 18.95}, "sites": [["Cd", "3a", 0, 0, 0], ["Cl", "6c", 0, 0, 0.259]], "relaxed_in": "HSEsol", "starting_structure": "a measured one from the Crystallography Open Database"}, "notes_on_the_results": {"notes": ["Optical vibrations at Γ in cm⁻¹, each with the element that has the largest share of its kinetic energy: 130 (×2, 100% Cl), 155 (×2, 61% Cl), 213 (61% Cl), 224 (100% Cl). In a polar crystal these are the transverse frequencies.", "Each element's frequency in cm⁻¹, if one of its atoms moved in every primitive cell, all in step, with the other atoms held, as a root mean square over sites and directions: Cd 110 and Cl 154. That leaves out the forces between an atom and its own copies, the nearest 3.8 Å away, so an atom that moved alone could be far faster. The root mean square of all the frequencies at Γ, with the three acoustic ones as zero, is 141 cm⁻¹."]}, "run_times": {"this_calculation": ["Our DFT code, HSEsol DFPT Γ-point phonons with their ground state (3 atoms, 108 k-points): 33 s on 16 vCPUs (AMD EPYC)."]}}